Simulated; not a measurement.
{"guest": "H", "face": "C54-TiSi₂(111)", "about": "H in place of Ti, from the face inwards. That bears on whether it gathers at the face of a growing film of TiSi2, or is buried in it. The face was cut from the crystal with a = 4.81, b = 8.27, c = 8.54 Å, with Si outermost.", "method": "Plane-wave PAW DFT in VASP 6.6.1, with its usual datasets at 450 eV. rev-vdW-DF2 made the structures, from the proposals of the learned potential PET-MAD. RPBE, BEEF-vdW and r²SCAN+rVV10 are single points on those, with all lengths scaled to each one's own lattice. The face is an ideal one, in a small cell with no other defect, and energies are electronic unless they say otherwise. The slab is Ti18Si36, 10.6 Å thick with its lowest 15 atoms held, in a cell of 0.68 nm² by 24.4 Å. Its k-mesh is 3×2 shifted for structures and 5×4 shifted for energies, which are extrapolated from a Gaussian smearing of 0.2 eV, and have a dipole correction. The slab's runs have no spin, and each state was tested for a magnet from one start in rev-vdW-DF2. As the clean slab relaxed, an atom moved by 1.07 Å from the ideal cut. Against rev-vdW-DF2's, lengths are +0.7% in RPBE, -0.1% in BEEF-vdW, -0.4% in r²SCAN+rVV10. The guest is counted from ½ H2, in the gas, and the atom that it replaces from solid Ti, which needn't be in equilibrium with this compound.", "search": "One Ti atom was replaced in each of 3 of its planes. At each site, PET-MAD relaxed 32 starts up to 1.5 Å off the site, and DFT the lowest one or two that stayed within 2.4 Å of it and left the other atoms on theirs. Any structure in which whole planes of the film had slid was set aside, even if lower, since these values are for the unfaulted film. The guest may be lower between the atoms, on top of the face, or where a neighbour has filled the site, none of which is sought here, and nor is any barrier.", "known_errors": ["Our check against measurements, mostly quoted ones, had only lone atoms in pure metals, with no halogen and only two on a lattice site. It added the interstitials' zero-point energies. For the deepest H's energy against the enthalpy of solution in the bulk, in 14 cases (H), rev-vdW-DF2 was off by a mean 0.11 eV (24% of their mean size), and by 21% in the changes between them, which met our mark. The first figure is 42% in RPBE, 52% in BEEF-vdW and 23% in r²SCAN+rVV10. For the face's state against the deepest, beside the enthalpy of segregation, in 15 cases (C, S, Si and H), rev-vdW-DF2 was off by a mean 0.29 eV (23% of their mean size), and by 56% in the changes between them, which missed our mark. The first figure is 25% in RPBE, 25% in BEEF-vdW and 30% in r²SCAN+rVV10. Those on a lattice site were off by 0.70 eV (50%) and 0.75 eV (79%), against measurements that we had marked beforehand as weak.", "In random samples, the differences between a case's states and tops moved by a mean 0.01 eV (1% of their mean size) and at most 0.10 eV, in 174 cases, with two more k-points each way in rev-vdW-DF2. Lone atoms' formation energies then moved by a mean 0.01 eV (1% of their mean size) and at most 0.14 eV, in 171 cases. The Bader charges' grid wasn't tested.", "Our DFT code, a second code with its own datasets, differed on the energies between states and tops by a mean 0.02 eV (1% of their mean size) and at most 0.14 eV, in 122 cases, and in r²SCAN+rVV10 by a mean 0.02 eV (1% of their mean size) and at most 0.15 eV, in 122 cases. It didn't repeat the formation energies.", "On lattice sites, a larger slab moved those differences in rev-vdW-DF2 by a mean 0.11 eV (13% of their mean size) and at most 0.53 eV, in 18 cases, and the formation energies by a mean 0.09 eV (5% of their mean size) and at most 0.59 eV, in 20 cases.", "Between the atoms, a larger slab moved those differences in rev-vdW-DF2 by a mean 0.08 eV (4% of their mean size) and at most 0.37 eV, in 9 cases, and the formation energies by a mean 0.05 eV (4% of their mean size) and at most 0.20 eV, in 9 cases.", "With three times the starts, on the same potential, 1 of 119 states and 1 of 15 tops were new or over 0.05 eV lower."], "sites": [{"site_under_the_outermost_atoms_Å": 1.0, "the_guest_lies": "at the side of the vacancy, whose own cost these energies include", "formation_energy_eV": {"rev-vdW-DF2": 2.4, "RPBE": 2.42, "BEEF-vdW": 2.45, "r²SCAN+rVV10": 2.53, "range": "0.13 eV, 5% of their mean size", "signs": "agree"}, "energy_over_that_at_4.7_Å_eV": {"rev-vdW-DF2": -1.49, "RPBE": -1.48, "BEEF-vdW": -1.68, "r²SCAN+rVV10": -1.6, "range": "0.20 eV, 13% of their mean size", "signs": "agree"}, "in_rev-vdW-DF2": {"move_off_the_site_Å": 2.12, "height_over_the_clean_face's_outermost_atoms_Å": 0.65, "nearest_neighbours_Å": {"Si": [1.51]}, "bader_charge_e": -0.58, "largest_move_of_a_film_atom_Å": 0.3, "it_and_its_neighbours_Å": "H 0.00 0.00 0.65; Si -0.68 -0.56 -0.58"}}, {"site_under_the_outermost_atoms_Å": 1.8, "the_guest_lies": "at the side of the vacancy, whose own cost these energies include", "formation_energy_eV": {"rev-vdW-DF2": 3.11, "RPBE": 3.17, "BEEF-vdW": 3.3, "r²SCAN+rVV10": 3.33, "range": "0.22 eV, 7% of their mean size", "signs": "agree"}, "energy_over_that_at_4.7_Å_eV": {"rev-vdW-DF2": -0.78, "RPBE": -0.74, "BEEF-vdW": -0.83, "r²SCAN+rVV10": -0.8, "range": "0.09 eV, 11% of their mean size", "signs": "agree"}, "in_rev-vdW-DF2": {"move_off_the_site_Å": 1.93, "height_over_the_clean_face's_outermost_atoms_Å": -0.35, "nearest_neighbours_Å": {"Si": [1.64], "Ti": [1.85]}, "bader_charge_e": -0.56, "largest_move_of_a_film_atom_Å": 0.15, "it_and_its_neighbours_Å": "H 0.00 0.00 -0.35; Si 1.58 -0.38 -0.57; Ti -0.68 -1.60 -0.96"}}, {"site_under_the_outermost_atoms_Å": 4.7, "the_guest_lies": "at the side of the vacancy, whose own cost these energies include", "formation_energy_eV": {"rev-vdW-DF2": 3.89, "RPBE": 3.91, "BEEF-vdW": 4.13, "r²SCAN+rVV10": 4.12, "range": "0.24 eV, 6% of their mean size", "signs": "agree"}, "in_rev-vdW-DF2": {"move_off_the_site_Å": 1.63, "height_over_the_clean_face's_outermost_atoms_Å": -5.65, "nearest_neighbours_Å": {"Si": [1.75, 1.93], "Ti": [1.86]}, "bader_charge_e": -0.51, "largest_move_of_a_film_atom_Å": 0.16, "it_and_its_neighbours_Å": "H 0.00 0.00 -5.65; Si 1.71 0.03 -6.01; Ti 0.06 -1.86 -5.61; Si -1.51 0.17 -6.84"}}], "doubts": ["Some of these results are doubtful; see the notes after them."], "notes_on_the_results": {"doubts": ["The state at 1.8 Å isn't the lowest that was found. A structure with the guest over 2.4 Å from the site lies 0.24 eV lower, in rev-vdW-DF2 on the structures' mesh, and such structures weren't sought for themselves."]}, "run_times": ["rev-vdW-DF2 single points on a crystal at several volumes in VASP, 2 runs (2 to 6 atoms): 539 to 784 s each on 16 vCPUs (AMD EPYC).", "RPBE single points on a crystal at several volumes in VASP, 2 runs (2 to 6 atoms): 63 to 281 s each on 16 vCPUs (AMD EPYC).", "BEEF-vdW single points on a crystal at several volumes in VASP, 2 runs (2 to 6 atoms): 542 to 917 s each on 16 vCPUs (AMD EPYC).", "r²SCAN+rVV10 single points on a crystal at several volumes in VASP, 2 runs (2 to 6 atoms): 160 to 1,004 s each on 16 vCPUs (AMD EPYC).", "a search with the learned potential PET-MAD, 4 runs (54 atoms): 35 to 75 s each on 16 vCPUs (AMD EPYC, Intel Xeon).", "rev-vdW-DF2 relaxation of a slab in VASP, with the learned potential PET-MAD choosing the steps, 8 runs (54 atoms): 378 to 732 s each on 16 vCPUs (AMD EPYC, Intel Xeon).", "rev-vdW-DF2 single point on a slab in VASP, with Bader's charges by critic2, 5 runs (54 atoms): 494 to 740 s each on 16 vCPUs (AMD EPYC, Intel Xeon).", "RPBE, BEEF-vdW and r²SCAN+rVV10 single points on a slab in VASP, 4 runs (54 atoms): 1,650 to 3,444 s each on 16 vCPUs (AMD EPYC).", "rev-vdW-DF2 test for spin in VASP, 4 runs (54 atoms): 660 to 3,341 s each on 16 vCPUs (AMD EPYC, Intel Xeon).", "rev-vdW-DF2 relaxation of a molecule, and its single points in four functionals, in VASP (2 atoms): 132 s on 16 vCPUs (AMD EPYC)."]}